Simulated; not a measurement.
{"formula": "PtS2Cl6", "space_group": "P-1", "property": "band gap", "method": {"name": "HSE06, without phonons or spin–orbit coupling, but for the values that name the coupling", "program": "dft", "known_error": ""}, "notes": ["If this gap lies between the filled and the empty d levels of Pt, excitations within that shell can absorb light far below it.", "The change that spin–orbit coupling makes to the gap is from HSE06 made self-consistent with it.", "Coordinates of k are in the reciprocal axes of the conventional cell."], "caution": "The crystal's structure or ground state is in some doubt; see the notes after the results.", "values": {"band_gap_eV": 3.04, "gap_type": "direct", "valence_top_at": "zone-boundary point k = (0, 0.5, −0.5)", "conduction_bottom_at": "zone-boundary point k = (0, 0.5, −0.5)", "least_direct_gap_eV": 3.04, "band_gap_with_spin_orbit_eV": 2.89, "least_direct_gap_with_spin_orbit_eV": 2.89}, "structure": {"cell": {"a": 4.942, "b": 5.958, "c": 7.959, "alpha": 101.44, "beta": 97.01, "gamma": 101.31}, "sites": [["Pt", "1a", 0, 0, 0], ["S", "2i", 0.2885, 0.2863, 0.2132], ["Cl", "2i", 0.0579, 0.5366, 0.2392], ["Cl", "2i", 0.2831, 0.1913, 0.4443], ["Cl", "2i", 0.3258, 0.1021, 0.8271]], "relaxed_in": "r²SCAN+rVV10", "starting_structure": "a measured one from the Crystallography Open Database"}, "ground_state": {"method": "r²SCAN+rVV10", "program": "dft", "energy_above_hull_meV_per_atom": 61, "band_gap_eV": 2.02, "band_gap_with_spin_orbit_eV": 1.89, "magnetic_order": "none"}, "notes_on_the_results": {"notes": ["The remaining notes are on the crystal's structure and ground state.", "The crystal's relaxation moved far from the starting structure.", "Its cell's a ends 14% longer than in the measured structure from which it began, which is beyond the usual error."]}, "run_times": {"this_property": ["HSE06 single point with band energies, 2 runs (9 atoms, bands at 3 k-points): 10 s (24 k-points) and 13 s (48 k-points) on 16 vCPUs (AMD EPYC).", "HSE06+SOC single point with band energies (9 atoms, 24 k-points, bands at 3 k-points): 50 s on 16 vCPUs (AMD EPYC).", "Together these used 19 vCPU-minutes."]}}